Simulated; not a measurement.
{"step": "HCOOH* → HCOO* + H*", "face": "Ru(10-15)", "about": "Part of a network of reactions for the thermal atomic layer deposition of Ru on itself. The slab was cut from the crystal at rev-vdW-DF2's lattice (a = 2.711, c = 4.276 Å), and is 7.2 Å thick, with its lowest 50% of atoms held. It has narrow (0001) terraces, between steps of both close-packed sorts. In rev-vdW-DF2's tests of this slab with Cl, CO and an adatom, a finer k-mesh than the energies' moved an energy of adsorption by up to 0.01 eV (0.6%), a wider cell (where the site was the same) by 0.01 eV (0.6%), and more held layers by 0.13 eV (7.0%), where the percentages are of those energies' mean size.", "method": "Plane-wave PAW DFT in our DFT code. rev-vdW-DF2 made the structures and vibrations, from starts that learned potentials proposed, and r²SCAN+rVV10, optB88-vdW and RPBE are single points on those structures. optB88-vdW is close kin to rev-vdW-DF2, so their agreement shows little, and RPBE has no dispersion, so it binds large fragments too weakly. A star marks what is adsorbed. Each fragment is alone in its cell on a clean face, where a film that grows is crowded and rough. Energies are electronic, with no zero-point energy unless they say so. The slab is Ru80, with its lowest 40 atoms held, in a cell of 1.35 nm² by 25 Å, with a dipole correction. Its k-mesh is 2×2 shifted for structures and 3×3 for energies, which are extrapolated from a Gaussian smearing of 0.2 eV. Each energy had a search for lower electronic states. rev-vdW-DF2's also tested for a magnet, and the other methods have spin only where it found one. Wavenumbers are with the slab held still, so by the reduced mass the stretch of a bond to one of its atoms is too low, by up to about half where that atom is much the lighter. Reactants and products are each at their lowest found, and apart, from runs that aren't among those timed here. Free molecules and solids were relaxed in rev-vdW-DF2 too, in cells and meshes of their own, and each method has one cutoff for them and the slab. Atoms count as bonded within 1.22 times the sum of their covalent radii plus 0.1 Å, and hollows of different stacking aren't told apart.", "search": "The learned potential PET-MAD began 18 scans and 40 guesses with the bonds half made, and refined the lowest, which it also tried at 24 other places. Another learned potential climbed from 32 copies of the lowest tops. DFT tried 4 of the lowest paths, and a lower one may exist. Moves between sites and conformers are taken to be faster than the step. One calculator jumped between all these structures, which is the likely cause of any warning on its trajectory's energy.", "known_errors": ["Against 15 barriers of small molecules on Ru, Rh, Ir and NiAl, derived from measurements (three are those of functionals that match molecular beams, one of them RPBE), the mean absolute error was 0.41 eV (46% of the mean size) in rev-vdW-DF2, 0.50 (55%) in r²SCAN+rVV10, 0.35 (39%) in optB88-vdW and 0.16 (18%) in RPBE. On average rev-vdW-DF2 put the 7 from the gas 0.56 eV (77%) too low, the 5 splittings on the surface 0.29 eV (31%) too low and the 3 recombinations 0.28 eV (22%) too high. In rev-vdW-DF2, 29 differences between them of over 0.2 eV (0.87 on average) were 58% off, and 86% had the right sign. So rev-vdW-DF2 missed our pass mark (0.2 eV and 25%, with differences under 50% off and 85% right in sign). RPBE met it. Trends between faces are barely tested. No measured case had a halogen, a precursor or a large ligand, or was on Mo or a silicide.", "A random 162 steps were searched again on PET-MAD alone, about three times as hard and from another seed. In rev-vdW-DF2 its top was over 0.1 eV lower (about 14% of a typical barrier) in 24, and that much higher in 11. Only 10 of the lower ones were converged saddles that lead to the products, and those were at most 0.5 eV lower.", "As a test of the program alone, VASP made r²SCAN+rVV10 single points on the same structures for 1099 steps of smaller fragments without spin. Its barriers differed from our DFT code's by a mean 0.004 eV (0.6% of their mean size), and by at most 0.03."], "outcome": "The top is a saddle that was converged on DFT's forces, with a negative curvature along its mode. DFT relaxations from its two sides gave the structures before and after it. Those could stop at 0.05 eV/Å, so either may be a shelf and no true minimum.", "top_above_the_reactants_eV": {"rev-vdW-DF2": 0.47, "r²SCAN+rVV10": 0.6, "optB88-vdW": 0.44, "RPBE": 0.38, "range": "0.22 eV, 47% of their mean size (0.16 eV without RPBE)"}, "top_above_the_free_molecule_eV": {"rev-vdW-DF2": -0.83, "r²SCAN+rVV10": -1.0, "optB88-vdW": -0.85, "RPBE": -0.14, "range": "0.86 eV, 122% of their mean size (0.17 eV without RPBE)", "signs": "agree"}, "reaction_energy_eV": {"rev-vdW-DF2": -1.26, "r²SCAN+rVV10": -1.32, "optB88-vdW": -1.31, "RPBE": -1.34, "range": "0.08 eV, 6% of their mean size (0.06 eV without RPBE)", "signs": "agree"}, "rates": {"about": "By transition-state theory, at kT/h over the highest in free energy of the top and the two sides, with no tunnelling, diffusion or count of equivalent paths. Where two fragments meet, a constant is per site, and is to be multiplied by both coverages. The adsorbate's atoms vibrate harmonically on a rigid slab, with imaginary modes and those under 50 cm⁻¹ raised to that, which understates the entropy of what is loosely bound.", "°C": [200, 300, 400], "forward": {"rev-vdW-DF2_zero_point_change_to_the_top_eV": -0.21, "rev-vdW-DF2_prefactor_over_the_top_at_300_°C_per_s": "5.7e+13", "log10_rate_constant_per_s": {"rev-vdW-DF2": [10.9, 11.5, 11.9], "r²SCAN+rVV10": [9.5, 10.3, 10.9], "optB88-vdW": [11.3, 11.8, 12.2], "RPBE": [11.8, 12.3, 12.6], "range": [2.3, 2.0, 1.7], "range_without_RPBE": [1.8, 1.5, 1.3]}}, "backward": {"rev-vdW-DF2_zero_point_change_to_the_top_eV": -0.11, "rev-vdW-DF2_prefactor_over_the_top_at_300_°C_per_s": "3.9e+13", "log10_rate_constant_per_s": {"rev-vdW-DF2": [-3.8, -0.7, 1.5], "r²SCAN+rVV10": [-5.8, -2.3, 0.1], "optB88-vdW": [-4.0, -0.8, 1.4], "RPBE": [-3.7, -0.6, 1.6], "range": [2.1, 1.7, 1.5], "range_without_RPBE": [2.0, 1.6, 1.4]}}, "from_the_gas": {"about": "Of an ideal gas that is trapped at every collision, and then either leaves or takes this step, on 15 sites a nm².", "collisions_per_site_and_s_at_10_Pa": [12000.0, 11000.0, 10000.0], "log10_chance_per_collision": {"rev-vdW-DF2": [0.0, 0.0, 0.0], "r²SCAN+rVV10": [0.0, 0.0, 0.0], "optB88-vdW": [0.0, 0.0, 0.0], "RPBE": [-0.4, -0.7, -0.9], "range": [0.4, 0.7, 0.9], "range_without_RPBE": [0.0, 0.0, 0.0]}}}, "in_rev-vdW-DF2": {"apart": {"HCOOH*": "O to 1 Ru (×2); C to 1 Ru", "H*": "H to 2 Ru", "HCOO*": "O to 1 Ru (×2)"}, "along_the_path": {"before": {"eV_against_the_top_on_the_structures_mesh": -0.33, "parting_O4–H5_Å": 1.02, "bonded": "O to 1 Ru"}, "top": {"eV_against_the_top_on_the_structures_mesh": 0.0, "parting_O4–H5_Å": 1.39, "bonded": "O to 1 Ru; H to 1 Ru"}, "after": {"eV_against_the_top_on_the_structures_mesh": -0.38, "parting_O4–H5_Å": 2.4, "bonded": "O to 1 Ru; H to 3 Ru"}}, "at_the_top": {"bonds_to_the_slab_Å": {"O1–Ru(s)": [2.04], "H5–Ru(s)": [1.95]}, "own_bonds_Å": {"O1–C2": 1.27, "C2–H3": 1.11, "C2–O4": 1.26}, "bader_charge_e": -0.4, "bader_charges_e": {"O1": -1.13, "C2": 1.58, "H3": 0.08, "O4": -1.1, "H5": 0.17}, "work_function_eV": {"clean": 4.87, "with_it": 4.68}, "d_band_centre_of_the_bonded_atoms_when_clean_eV": -1.42, "largest_move_of_a_slab_atom_Å": 0.06, "wavenumbers_cm-1": "1088i 48 67 87 232 234 345 533 586 780 972 1292 1335 1535 2923", "structure_Å": "O1 0.00 0.00 1.83; C2 -1.16 -0.12 2.35; H3 -1.17 -0.13 3.46; O4 -2.27 -0.24 1.77; H5 -2.27 -0.24 0.38; Ru(s) 0.67 0.08 -0.10; Ru(s) -1.62 -0.17 -1.45"}}, "notes": ["No barrier was sought between the gas and its adsorbed state."], "run_times": ["a search for a fragment's poses with the learned potential PET-MAD (85 atoms): 499 s on 16 vCPUs (AMD EPYC).", "a search for a step's saddles with the learned potential PET-MAD (85 atoms): 803 s on 16 vCPUs (Intel Xeon).", "rev-vdW-DF2 search for a saddle and its ends in our DFT code, with the learned potential PET-MAD choosing the steps, 2 runs (85 atoms): 813 to 893 s each on 16 vCPUs (AMD EPYC).", "rev-vdW-DF2 relaxation of a slab in our DFT code (80 atoms): 45 s on 16 vCPUs (AMD EPYC).", "rev-vdW-DF2 single point on a slab in our DFT code, with a search for lower electronic states, 3 runs (80 to 85 atoms): 31 to 1,602 s each on 16 vCPUs (AMD EPYC, Intel Xeon).", "r²SCAN+rVV10 single point on a slab in our DFT code, with a search for lower electronic states, 2 runs (80 to 85 atoms): 170 to 229 s each on 16 vCPUs (AMD EPYC).", "optB88-vdW single point on a slab in our DFT code, with a search for lower electronic states, 2 runs (80 to 85 atoms): 45 to 122 s each on 16 vCPUs (AMD EPYC, Intel Xeon).", "RPBE single point on a slab in our DFT code, with a search for lower electronic states, 2 runs (80 to 85 atoms): 39 to 49 s each on 16 vCPUs (AMD EPYC).", "searches for saddles and their ends with a learned potential, and not DFT (85 atoms): 15 s on one shared H100.", "rev-vdW-DF2 force constants of an adsorbate by finite differences in our DFT code (85 atoms): 2,188 s on 16 vCPUs (Intel Xeon)."]}